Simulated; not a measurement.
{"formula": "CaLaAgTeSe2", "space_group": "Cmcm", "property": "band gap under pressure", "method": {"name": "r²SCAN+rVV10, from cells of slightly less and more volume with the shape and atoms relaxed, at 0 K", "program": "dft", "known_error": "In our tests of r²SCAN on nine mostly stiff crystals without moments, the gap's dE/d ln V was on average 1.0 eV from the measured one and its dE/dP 7 meV per GPa, though a soft crystal's error per GPa can be many times that."}, "notes": ["The slopes leave out spin–orbit coupling, which can change them.", "The remaining notes are on the crystal's structure and ground state.", "r²SCAN+rVV10 puts Cu's and Ag's filled d levels too high, so such a compound's gap is typically 0.6 to 1.1 eV too narrow, and can close."], "caution": "Some of these results are doubtful; see the notes after them.", "structure": {"cell": {"a": 4.207, "b": 14.008, "c": 11.598}, "sites": [["Ag", "4c", 0, 0.4822, 0.25], ["Ca", "4c", 0, 0.783, 0.25], ["La", "4a", 0, 0, 0], ["Te", "4c", 0, 0.1115, 0.25], ["Se", "8f", 0, 0.3603, 0.0781]], "relaxed_in": "r²SCAN+rVV10", "starting_structure": "a calculated one from the Open Quantum Materials Database"}, "values": {"gap_slope_with_pressure_meV_per_GPa": 7.7, "gap_slope_with_log_volume_eV": -0.3, "least_direct_gap_slope_with_log_volume_eV": -0.35, "hydrostatic_bulk_modulus_GPa": 39.0}, "ground_state": {"method": "r²SCAN+rVV10", "program": "dft", "energy_above_hull_meV_per_atom": 122, "band_gap_eV": 1.45, "band_gap_with_spin_orbit_eV": 1.37, "magnetic_order": "none"}, "notes_on_the_results": {"notes": ["With 2% less and more volume (steps of 0.02 in ln V), and the shape and atoms relaxed, the pressure changes by +0.82 and −0.74 GPa, which is a bulk modulus of 39.0 GPa. Each 1% of volume changes a by 0.24%, b by 0.40% and c by 0.36%.", "The r²SCAN+rVV10 gap changes by +5 meV when squeezed and by −7 meV when stretched, so dE/d ln V is −0.30 eV and dE/dP is 7.7 meV per GPa.", "The least direct gap changes by +6 meV when squeezed and by −8 meV when stretched, so its dE/d ln V is −0.35 eV and its dE/dP is 9.1 meV per GPa.", "A slope of under 1 eV in the volume is within the method's error, so even its sign is unsure."]}, "run_times": {"this_property": ["r²SCAN+rVV10 relaxation in a fixed cell, 6 runs (12 atoms, 108 k-points): from 8 s (1 step) to 22 s (5 steps) on 16 vCPUs (AMD EPYC), summing to 99 s.", "r²SCAN+rVV10 single point with band energies, 3 runs (12 atoms, bands at 57 k-points): from 10 s (40 k-points) to 13 s (24 k-points) on 16 vCPUs (AMD EPYC), summing to 33 s.", "Together these used 35 vCPU-minutes."]}}